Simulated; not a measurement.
{"formula": "RhAl4Ge", "space_group": "I4_1/amd", "property": "electric field gradients and quadrupole couplings", "method": {"name": "r²SCAN", "program": "dft", "known_error": "In our tests on 74 crystals, 83 quadrupole couplings of various elements lay typically 10% from the measured ones, and within 25% four times in five, though small ones can be far off."}, "notes": ["The gradients are for atoms at rest. Vzz is the tensor's principal value of largest size. A coupling is the size of eQVzz/h, for the isotope's tabulated quadrupole moment Q (Stone, IAEA, INDC(NDS)-0833, 2021)."], "caution": "Some of these results are doubtful; see the notes after them.", "values": {"sites": {"Rh": {"Vzz_1e21_V_per_m2": null}, "Al": {"Vzz_1e21_V_per_m2": -3.3, "asymmetry": 0.62, "Vzz_axis": "at 33° to its shortest bond (to Rh)", "isotope": "27Al", "quadrupole_coupling_size_MHz": 11.7, "highest_NQR_line_MHz": 3.29}, "Ge": {"Vzz_1e21_V_per_m2": 0.85, "asymmetry": 0.0, "isotope": "73Ge", "quadrupole_coupling_size_MHz": 4.03, "highest_NQR_line_MHz": 0.671}}}, "structure": {"origin_choice": 2, "cell": {"a": 5.971, "c": 11.774}, "sites": [["Rh", "4a", 0, 0.75, 0.125], ["Al", "16f", 0.2272, 0, 0], ["Ge", "4b", 0, 0.25, 0.375]], "relaxed_in": "r²SCAN", "starting_structure": "a guess, made by putting other elements into another crystal's structure, and relaxing or resizing it with learned potentials"}, "ground_state": {"method": "r²SCAN", "program": "dft", "energy_above_hull_meV_per_atom": 5, "magnetic_order": "none"}, "notes_on_the_results": {"notes": ["In 10²¹ V/m², Vzz comes out as +0.13 (asymmetry 0.00) at Rh. That isn't given as a value, since it changes much with the k-points.", "By Löwdin's projections, Al's p orbital along the axis of Vzz holds 0.77 electrons, and the two across it 0.59 each on average. These counts move charge from anions to cations, so they compare only between sites with like neighbours, and to about 0.03 electron. In our tests an imbalance of under 0.2 electron followed the gradient poorly.", "At Ge, a coarser mesh of k-points may change the gradient by up to a quarter, or by 0.04 × 10²¹ V/m² where it is small."]}, "run_times": {"this_property": ["r²SCAN single point with electric field gradients (12 atoms, 972 k-points): 7 s on 16 vCPUs (AMD EPYC).", "r²SCAN single point with electric field gradients (12 atoms, 432 k-points): 12 s on 4 vCPUs (AMD EPYC).", "r²SCAN single point (12 atoms, 432 k-points): 19 s on 4 vCPUs (AMD EPYC).", "Together these used 3.9 vCPU-minutes."]}}